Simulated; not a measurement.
{"formula": "MnSeO4", "space_group": "Pnma", "property": "band gap", "method": {"name": "HSE06, without phonons or spin–orbit coupling", "program": "dft", "known_error": "In our tests on eight chalcogenides of divalent manganese, HSE06 missed the measured gap by 0.3 eV on average, and was about 1 eV too narrow in the one oxide."}, "notes": ["Excitations within a partly filled d shell can absorb light far below this gap.", "Coordinates of k are in the reciprocal axes of the conventional cell.", "The remaining notes are on the crystal's structure and ground state.", "r²SCAN+U can choose the wrong magnetic order, or give one to a crystal that really has none."], "values": {"band_gap_eV": 3.67, "gap_type": "indirect", "valence_top_at": "zone-boundary point k = (0, 0.5, 0)", "conduction_bottom_at": "Γ", "least_direct_gap_eV": 3.78, "least_direct_gap_at": "Γ", "sizes_of_the_largest_moments_within_atomic_spheres_μB": {"Mn": 4.21}}, "measured": ["Measured: ordered moment 4.95 μB (β, ZnSO4 type, for Mn, 5 K, neutron diffraction).", "Measured: ordered moment 5 μB (CuSO4 type, for Mn, neutron diffraction)."], "structure": {"cell": {"a": 9.292, "b": 7.007, "c": 4.998}, "sites": [["Mn", "4a", 0, 0, 0], ["Se", "4c", 0.181, 0.25, 0.4815], ["O", "4c", 0.1236, 0.25, 0.7954], ["O", "4c", 0.3603, 0.25, 0.4575], ["O", "8d", 0.1263, 0.0541, 0.3363]], "relaxed_in": "r²SCAN+U (U = 1.7 eV on Mn)", "starting_structure": "a measured one from the Crystallography Open Database"}, "ground_state": {"method": "r²SCAN+U", "program": "dft", "energy_above_hull_meV_per_atom": 61, "band_gap_eV": 2.57, "magnetic_order": "antiferromagnetic"}, "run_times": {"this_property": ["HSE06 single point with band energies (24 atoms, 45 k-points, bands at 3 k-points, spin-polarised): 1.8 min on 16 vCPUs (AMD EPYC)."]}}